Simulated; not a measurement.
{"formula": "Sr3MgRu2O9", "space_group": "P-3m1", "property": "relaxed structure and formation energy", "method": {"name": "r²SCAN", "program": "dft", "known_error": "On oxides and halides in our tests, it missed measured formation enthalpies by 0.07 eV per atom and volumes by 1% on average. Its competing phases and elements may have used any of our builds. Put on one zero, their energies agreed within 0.13 meV per atom in nine of ten, but about one magnetic run in fifty ended in another state."}, "notes": ["A learned potential took the relaxation's first steps, and DFT finished it. No distortion of lower symmetry was looked for, except any that an order of spins or orbitals brings, so the crystal may be unstable against one.", "The hull is built from a list of measured and predicted phases of these elements, in the same method. Most of those were relaxed by a learned potential and then loosely by DFT, which in a few left the potential's cell as it was.", "In our tests the cohesive energies of 22 transition metals missed by 0.4 eV per atom on average, and a compound carries its elements' errors in proportion.", "A label such as Sr1 counts that element's sites, in the structure's order.", "The formation energy is relative to fcc Sr (ferromagnetic in r²SCAN, unlike the real metal; the moments lower that metal by about 8 meV per Sr atom), hcp Mg, hcp Ru and O₂ molecules.", "The calculation leaves out spin–orbit coupling, which is strong on Ru, and can change or remove the moments, and with them the order and any gap.", "r²SCAN can choose the wrong magnetic order, or give one to a crystal that really has none."], "caution": "Some of these results are doubtful; see the notes after them.", "structure": {"cell": {"a": 5.562, "c": 6.815}, "sites": [["Sr", "1a", 0, 0, 0], ["Sr", "2d", "1/3", "2/3", 0.3371], ["Mg", "1b", 0, 0, 0.5], ["Ru", "2d", "1/3", "2/3", 0.8288], ["O", "3e", 0.5, 0, 0], ["O", "6i", 0.1713, 0.8287, 0.6727]], "relaxed_in": "r²SCAN", "before_relaxation": {"source": "a calculated one from the Alexandria database", "space_group": "P-3m1", "cell": {"a": 5.618, "c": 6.89}, "sites": [["Sr", "1a", 0, 0, 0], ["Sr", "2d", "1/3", "2/3", 0.3405], ["Mg", "1b", 0, 0, 0.5], ["Ru", "2d", "1/3", "2/3", 0.8311], ["O", "3e", 0.5, 0, 0], ["O", "6i", 0.1707, 0.8293, 0.6722]]}}, "values": {"formation_energy_eV_per_atom": -2.338, "energy_above_hull_meV_per_atom": 0, "cohesive_energy_eV_per_atom": 5.36, "band_gap_eV": 1.23, "gap_is_direct": false, "least_direct_gap_eV": 1.29, "density_g_per_cm3": 5.76, "volume_Å3_per_atom": 12.17, "magnetic_order": "antiferromagnetic", "kind_of_order_is_decided_in_this_method": true, "net_moment_μB_per_formula_unit": 0.0, "dimensions_of_bonding": 3, "is_polar": false, "nearest_neighbours_Å": {"Ru–O": 1.89, "Mg–O": 2.03, "Sr–O": 2.77}, "neighbours": {"Sr1": "12 O at 2.78 Å [SrO₁₂ cuboctahedron]", "Sr2": "12 O (3 at 2.77, 6 at 2.78 and 3 at 2.80 Å) [SrO₁₂ cuboctahedron]", "Mg": "6 O at 2.03 Å [MgO₆ octahedron]", "Ru": "6 O (3 at 1.89 and 3 at 1.98 Å) [RuO₆ octahedron]", "O1": "2 Ru at 1.98 Å (180° apart) and 4 Sr (2 at 2.78 and 2 at 2.80 Å)", "O2": "1 Ru at 1.89 Å, 1 Mg at 2.03 Å and 4 Sr (1 at 2.77 and 3 at 2.78 Å)"}, "shortest_distances_of_other_pairs_Å": {"Sr–Ru": 3.35, "Sr–Mg": 3.4, "Sr–Sr": 3.9, "Mg–Ru": 3.92, "Ru–Ru": 3.97}, "lowest_mixture_of_other_formulas": [{"formula": "Sr5Ru4O15", "space_group": "P-3c1", "share_of_atoms": 0.533, "formation_energy_eV_per_atom": -2.084, "structure_is_by_analogy": true}, {"formula": "Sr4Ru2O9", "space_group": "P321", "share_of_atoms": 0.333, "formation_energy_eV_per_atom": -2.319, "structure_is_from": "the Materials Project"}, {"formula": "MgO", "space_group": "Fm-3m", "share_of_atoms": 0.133, "formation_energy_eV_per_atom": -2.973, "structure_is_from": "the Materials Project"}], "energy_above_that_mixture_meV_per_atom": -57}, "notes_on_the_results": {"notes": ["Through its 12 O, Sr1 shares faces with 6 Sr, 2 Mg and 6 Ru, and corners with 12 Sr. Through its 12 O, Sr2 shares faces with 6 Sr, 3 Mg and 5 Ru, and corners with 12 Sr. Through its 6 O, Mg shares faces with 8 Sr, and corners with 6 Ru. Through its 6 O, Ru shares faces with 8 Sr, and corners with 3 Mg and 3 Ru (Ru–O–Ru 180°).", "Another structure of this formula, one built by analogy with a form of Sr₃CaRu₂O₉, in space group P2_1/c, lies 4 meV per atom below the crystal, which counts as a tie, and has nearly the same volume.", "The band gap is indirect, from L to M. The least direct gap lies at M.", "Without a U, the gap in r²SCAN of a compound with moments on an open d shell can be several times too narrow."]}, "run_times": {"relaxation_and_ground_state": ["The learned potential PET-MAD, first guess at the structure, which DFT may not use (15 atoms): 12 s on 4 vCPUs (AMD EPYC).", "r²SCAN single point, 5 runs (15 atoms): from 7 s (135 k-points, light settings) to 32 s (144 k-points, spin-polarised, light settings) on 4 vCPUs, summing to 83 s.", "r²SCAN single point, 8 runs (spin-polarised): from 7 s (15 atoms, 288 k-points) to 12 s (30 atoms, 72 k-points, light settings) on 16 vCPUs (AMD EPYC), summing to 78 s.", "r²SCAN relaxation, 3 runs (spin-polarised, 6 steps): from 12 s (15 atoms, 135 k-points) to 12 s (30 atoms, 81 k-points) on 16 vCPUs (AMD EPYC), summing to 36 s.", "r²SCAN single point with band energies, 2 runs (15 atoms, 288 k-points, spin-polarised): 17 s (bands at 13 k-points) and 23 s (bands at 38 k-points) on 16 vCPUs (AMD EPYC).", "Together these used 47 vCPU-minutes."]}}